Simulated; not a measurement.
{"formula": "Sc3PdAl3Si2", "space_group": "P-62m", "property": "electric field gradients and quadrupole couplings", "method": {"name": "r²SCAN", "program": "dft", "known_error": "In our tests on 74 crystals, 83 quadrupole couplings of various elements lay typically 10% from the measured ones, and within 25% four times in five, though small ones can be far off."}, "notes": ["The gradients are for atoms at rest. Vzz is the tensor's principal value of largest size. A coupling is the size of eQVzz/h, for the isotope's tabulated quadrupole moment Q (Stone, IAEA, INDC(NDS)-0833, 2021)."], "caution": "Some of these results are doubtful; see the notes after them.", "structure": {"cell": {"a": 6.61, "c": 4.059}, "sites": [["Sc", "3f", 0.4208, 0, 0], ["Pd", "1a", 0, 0, 0], ["Al", "3g", 0.7569, 0, 0.5], ["Si", "2d", "1/3", "2/3", 0.5]], "relaxed_in": "r²SCAN", "starting_structure": "a calculated one from the Open Quantum Materials Database"}, "values": {"sites": {"Sc": {"Vzz_1e21_V_per_m2": -0.47, "asymmetry": 0.95, "isotope": "45Sc", "quadrupole_coupling_size_MHz": 2.52, "highest_NQR_line_MHz": 0.487}, "Pd": {"Vzz_1e21_V_per_m2": null}, "Al": {"Vzz_1e21_V_per_m2": -1.39, "asymmetry": 0.41, "Vzz_axis": "along c", "isotope": "27Al", "quadrupole_coupling_size_MHz": 4.93, "highest_NQR_line_MHz": 1.43}, "Si": {"Vzz_1e21_V_per_m2": -2.49, "asymmetry": 0.0}}}, "ground_state": {"method": "r²SCAN", "program": "dft", "energy_above_hull_meV_per_atom": 0, "magnetic_order": "none"}, "notes_on_the_results": {"notes": ["In 10²¹ V/m², Vzz comes out as −0.08 (asymmetry 0.00) at Pd. That isn't given as a value, since it changes much with the k-points.", "By Löwdin's projections, Al's p orbital along the axis of Vzz holds 0.96 electrons, and the two across it 0.75 each on average. These counts move charge from anions to cations, so they compare only between sites with like neighbours, and to about 0.03 electron. In our tests such counts followed large changes of a gradient, but not always those of about 10%.", "At Sc and Si, a coarser mesh of k-points may change the gradient by up to a quarter, or by 0.04 × 10²¹ V/m² where it is small.", "Where the asymmetry is near 1, Vzz's sign and axis say little."]}, "run_times": {"this_property": ["r²SCAN single point with electric field gradients (9 atoms, 2,940 k-points): 13 s on 16 vCPUs (AMD EPYC).", "r²SCAN single point with electric field gradients (9 atoms, 1,600 k-points): 19 s on 4 vCPUs (AMD EPYC).", "r²SCAN single point (9 atoms, 768 k-points): 20 s on 4 vCPUs (AMD EPYC).", "Together these used 6.1 vCPU-minutes."]}}